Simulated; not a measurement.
{"formula": "Bi12TiO20", "space_group": "I23", "property": "point defect", "of": {"defect": "interstitial O"}, "method": {"name": "HSE06 supercell at one k-point, with the atoms held where r²SCAN left them after a search in PBEsol, and corrected for its size", "program": "VASP 6.6.1, with our DFT code for the band gap and the permittivities, and pydefect 0.10.1 for the correction", "known_error": "This sort of defect wasn't checked systematically, but donors' levels deeper than 0.1 eV were 0.3 eV from measured ones on average, and anion vacancies' 0.5 eV."}, "notes": ["Only its likeliest places were calculated, so a lower one may have been missed. Only the nearest neighbours are listed, so longer bonds may be left out.", "In such a compound of Bi and Ti, HSE06's gap may be too wide as well as too narrow, and the levels' depths err with it.", "The remaining notes are on the crystal's structure and ground state.", "With spin–orbit coupling a gap in r²SCAN is usually too narrow, so it needn't be nearer the real one than the gap without."], "caution": "Some of these results are doubtful; see the notes after them.", "structure": {"cell": {"a": 10.216}, "sites": [["Bi", "24f", 0.0159, 0.1769, 0.3189], ["Ti", "2a", 0, 0, 0], ["O", "8c", 0.1932, 0.1932, 0.1932], ["O", "8c", 0.3967, 0.3967, 0.3967], ["O", "24f", 0.0125, 0.3667, 0.7479]], "relaxed_in": "r²SCAN", "starting_structure": "a calculated one from the Materials Project"}, "values": {"host_band_gap_eV": 3.53, "stable_charges": [2, 0, -2], "transition_levels": [{"charges": "+2/0", "above_valence_band_eV": 0.86, "below_conduction_band_eV": 2.67}, {"charges": "0/-2", "above_valence_band_eV": 1.57, "below_conduction_band_eV": 1.96}]}, "ground_state": {"method": "r²SCAN", "program": "our DFT code", "energy_above_hull_meV_per_atom": 0, "magnetic_order": "none"}, "notes_on_the_results": {"notes": ["Charges from +2 to −2 were calculated, in a supercell of 66 atoms whose images lie 10.2 Å apart. There, at one mean-value k-point, away from Γ, VASP relaxed 15 defect structures with PBEsol, and then, with r²SCAN, the best at each charge that the defect held. A relaxation stops, often at its first step in the second functional, once it is predicted to gain under 4 meV more in the first or 8 meV in the second, and that gain is counted. One that runs out of steps may have up to 50 meV left. The size correction (after Kumagai and Oba) uses a static permittivity of 42.", "VASP then ran HSE06 on six of the defect's structures and on the perfect cell, with the atoms held. Those are the states that were stable in r²SCAN or might become so, and the hybrid hasn't tested any other charge. The valence-band top is the perfect cell's highest level, moved by r²SCAN's step from its k-point to the true top, and the gap of 3.5 eV is HSE06's by our DFT code. These values leave out spin–orbit coupling, which narrows the ground state's gap by 0.29 eV.", "As the Fermi level rises through the gap, the defect's charge goes from +2 to 0, then −2. (+2/0) lies 0.86 eV above the valence-band top and 2.67 eV below the conduction-band bottom. It takes more than one electron at once (negative U), and there the charge +1 lies 0.36 eV higher. (0/−2) lies 1.57 eV above the valence-band top and 1.96 eV below the conduction-band bottom. It takes more than one electron at once (negative U), and there the charge −1 lies 0.16 eV higher.", "Counting from the valence-band top, the study from r²SCAN's energies, in the same gap, has (+2/0) at 0.98 eV; (0/−2) at 1.46 eV.", "At a charge of −2, it has 4 Bi at 2.41 Å and 4 O at 2.93 Å. At a charge of 0, it has 1 O at 1.47 Å, and one O atom has moved 0.7 Å off its site. At a charge of +2, it has 2 Bi at 2.09 Å.", "At a charge of 0, HSE06 leaves a force of 1.4 eV/Å, net of any in the perfect cell, on an atom, so that state might gain up to some tenths of an eV by relaxing.", "The remaining notes are on the crystal's structure and ground state.", "The ground state's band edges weren't searched for again with spin–orbit coupling, so its gap with that may be too wide.", "Without spin–orbit coupling, a wide gap in r²SCAN of an oxide of Bi is typically within about 10% of the measured edge of absorption."]}, "run_times": {"this_property": ["Our DFT code, r²SCAN single point (33 atoms, 5×5×5 k-mesh): 18 s on 16 vCPUs (AMD EPYC).", "Our DFT code, HSE06 single point with band energies (33 atoms, 3×3×3 k-mesh, bands at 2 k-points): 2.4 min on 16 vCPUs (AMD EPYC).", "Our DFT code, r²SCAN single point with band energies (33 atoms, 32 k-points, bands at 4 k-points): 29 s on 4 vCPUs (AMD EPYC).", "Our DFT code, r²SCAN DFPT Γ-point phonons, permittivity and Born charges with their ground state (33 atoms, 3×3×3 k-mesh, further k-points of its own for the field's response): 3.2 min on 16 vCPUs (AMD EPYC).", "pydefect, finite-size charge corrections, 29 runs: 2 to 7 s each on 4 vCPUs (AMD EPYC), summing to 85 s.", "Its runs, timed or not, include those on the perfect crystal, and the semilocal search for the defect's structures."]}}